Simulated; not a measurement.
{"property": "XPS core-level shifts at a defect", "host": "monoclinic HfO₂", "formula": "HfO2", "space_group": "P2_1/c", "defect": "an interstitial Ta", "symbol": "Ta_i(+1)", "charge": 1, "series": ["Core-level shifts of Ta in monoclinic HfO₂", "Core-level shifts of the host's atoms around an interstitial guest in monoclinic HfO₂"], "method": "Every value is calculated by DFT, and not measured, in the plane-wave PAW program VASP 6.6.1. The cell has 144 sites, on a lattice from r²SCAN in our DFT code, with one mean-value k-point, a cutoff of 410 eV and the PAW files Hf_sv_GW, O and Ta_pv. The start is the lowest state of this charge in an earlier search of many sites, shapes and spins, in r²SCAN and HSE06. Its relaxation is in the meta-GGA r²SCAN, as a closed shell. That state's bonds, charges and core levels are used to choose at most three atoms, within 5.5 Å of the defect. On that structure, r²SCAN, the screened hybrid HSE06 and the GGA PBEsol give each one's binding energy as the difference of two total energies (ΔSCF), without and with a whole core hole. Its electron leaves the cell, the valence electrons relax, and the atoms and the other core electrons are held. The hole has no spin, and there is no spin–orbit coupling. Such an energy holds a constant of the PAW file, so only its shift is given, from a reference in the same supercell. Our own code aligns each cell with the perfect one by its far atoms' core levels, and takes out the potential of a charged defect's images, as Kumagai and Oba's point charges (Phys. Rev. B 89, 195205) in the crystal's calculated static permittivity. Bader charges are from critic2, with the smooth valence density summed in the whole density's basins, so they can differ from all-electron ones. The warm-ups start from neutral atoms' density, which in a charged cell draws a harmless warning from VASP's mixer (BRMIX).", "definitions": "A positive shift is to a higher binding energy. It's that between two peaks of one sample, with one Fermi level, in the limit of few defects. A defect that moves the Fermi level also moves all the peaks together, which isn't counted. A charged defect's own potential is counted, with no screening by free carriers or by a nearby defect of the other sign. The initial-state part is from the Kohn–Sham core level in the ground state, and the screening part is the rest, which is negative where the electrons screen the hole better than at the reference. The final state is the one that an SCF with a closed shell reached, and there are no satellites, widths or intensities. Few atoms lie beside a dilute defect, so a shift doesn't show that its peak could be seen. A small v is a vacancy.", "lab_check": "This method missed its lab check, whose mark was a mean miss of 25%. On 36 shifts of a host's atom with one or two known bonds changed, r²SCAN's mean miss was 0.63 eV, or 56% of the measured shifts' mean size (59% in HSE06 and 52% in PBEsol). Of the 34 that were measured at 0.3 eV or more, it gave 33 the right sign and 1 almost no shift, but it gave the smaller shift of Si–H in silicon the wrong sign. All are lines of O, C, Si, Ge or As, so no metal's line was checked, and none was measured at a lone defect in a bulk crystal. They are of the same bond at a surface, at an interface or in a film, where its strain, screening and charge differ. Our shift was too large in 13 of the 14 where our defect was charged (mostly O–H), and too small in 15 of the 22 where it was neutral. On 6 shifts between two forms of a guest, mostly in heavily doped or implanted samples, r²SCAN's mean miss was 2.55 eV (89%), with every sign right. Most of that miss is from two shifts in SiO₂ between forms of opposite charge, which it made about 2.5 times too large.", "known_error": "In our tests in r²SCAN, a cell about twice as large moved 35 shifts at 16 charged defects by a mean 0.02 eV (1.5% of their mean size) and at most 0.08, and 12 shifts at 6 neutral ones by a mean 0.04 eV (6%) and at most 0.15, at a deep defect in silicon. A cutoff of 600 eV with harder PAW files for the light elements moved 20 shifts by a mean 0.01 eV (0.7%). Like atoms' core levels in the perfect cells differ by up to 0.04 eV, and mostly by under 0.01, so a shift of under 0.1 eV means little. Searching 47 defects again, with three times the random moves, found a state that was over 0.1 eV lower at 5 of their 154 stable charges (3%), all in oxides.", "notes": ["In our test on one pair of gas molecules, the frozen core of this PAW file for Ta made the Ta 4f shift 16% larger than all-electron ΔSCF's in PySCF.", "In our tests on a few gas molecules, this PAW file for Hf, with its frozen core, made Hf 4f shifts from the HfO₂ molecule's line about 0.3 eV (19%) larger than all-electron ΔSCF's in PySCF."], "lines": [{"line": "Ta 4f", "atom": "Ta1", "which": "the defect's own Ta", "neighbours_in_r²SCAN": "7 O at 2.08 to 2.40 Å and 3 Hf at 2.57 to 2.83 Å", "Bader_charge_in_r²SCAN_e": 1.54, "against": "the line of Ta_Hf(+1) in the same crystal", "shift_eV": {"r²SCAN": -4.33, "HSE06": -4.82, "PBEsol": -3.72}, "agreement_between_methods": "The three methods agree on the sign. They span 1.10 eV, or 26% of their mean size.", "parts_in_r²SCAN_eV": {"initial_state": -3.7, "screening": -0.63}, "alignment_and_images_included_in_r²SCAN_eV": 0.15, "reference_sites_in_r²SCAN": [{"neighbours": "7 O at 1.94 to 2.21 Å", "Bader_charge_e": 2.94}]}, {"line": "O 1s", "atom": "O2", "which": "the O whose bonds the defect changes most, or one of several such, which is on or near a site of its own, 2.1 Å from the nearest part of the defect", "neighbours_in_r²SCAN": "1 Ta at 2.08 Å and 3 Hf at 2.12 to 2.19 Å", "Bader_charge_in_r²SCAN_e": -1.3, "against": "the line of O on the same kind of site in the perfect crystal", "shift_eV": {"r²SCAN": 0.72, "HSE06": 0.73, "PBEsol": 0.79}, "shift_from_the_mean_line_of_all_its_sites_eV": {"r²SCAN": 0.48, "HSE06": 0.47, "PBEsol": 0.55}, "agreement_between_methods": "The three methods agree on the sign. They span 0.07 eV, or 9% of their mean size.", "parts_in_r²SCAN_eV": {"initial_state": 0.89, "screening": -0.17}, "alignment_and_images_included_in_r²SCAN_eV": 0.28, "reference_sites_in_r²SCAN": [{"share": 0.5, "neighbours": "4 Hf at 2.14 to 2.25 Å", "Bader_charge_e": -1.35, "shift_from_the_mean_eV": 0.24}, {"is_this_atom's": true, "share": 0.5, "neighbours": "3 Hf at 2.04 to 2.14 Å", "Bader_charge_e": -1.29, "shift_from_the_mean_eV": -0.24}]}, {"line": "Hf 4f", "atom": "Hf9", "which": "the Hf whose bonds the defect changes most, or one of several such, which is on or near a site of its own, 2.6 Å from the nearest part of the defect", "neighbours_in_r²SCAN": "7 O at 2.05 to 2.32 Å and 1 Ta at 2.57 Å", "Bader_charge_in_r²SCAN_e": 2.35, "against": "the line of Hf in the perfect crystal", "note": "With the hole the far atoms feel only part of the charge that they do of a hole in the perfect crystal (64% in r²SCAN, 64% in HSE06 and 61% in PBEsol). So some charge may have fallen towards that hole, or another final state may lie close by, and this shift is less sure.", "shift_eV": {"r²SCAN": -1.3, "HSE06": -1.38, "PBEsol": -1.14}, "agreement_between_methods": "The three methods agree on the sign. They span 0.24 eV, or 19% of their mean size.", "parts_in_r²SCAN_eV": {"initial_state": -0.66, "screening": -0.64}, "alignment_and_images_included_in_r²SCAN_eV": 0.28, "reference_sites_in_r²SCAN": [{"neighbours": "7 O at 2.04 to 2.25 Å", "Bader_charge_e": 2.65}]}], "structure_in_r²SCAN": {"shape": "One Ta lies between the sites, with 7 O at 2.08 to 2.40 Å and 3 Hf at 2.57 to 2.83 Å.", "largest_force_eV_per_Å": 0.03, "triplet_above_the_closed_shell_at_this_structure_and_k_point_eV": 1.02, "nearest_and_most_shifted_atoms": {"columns": "atom, x, y and z (Å from the defect's middle), Bader charge (e), and initial-state shift (eV; Hf 4f, O 1s and Ta 4f) from its own site in the perfect crystal, or for one of the defect's own atoms from its reference", "rows": ["Ta1 0.000 0.000 0.000 +1.54 -3.70", "O2 -0.800 -1.268 1.438 -1.30 +0.89", "O3 1.607 1.201 -0.686 -1.35 +0.57", "O4 -1.285 1.683 0.491 -1.32 +0.80", "O5 -0.317 -1.817 -1.203 -1.31 +0.35", "O6 0.942 0.985 1.774 -1.36 +0.69", "O7 -0.650 0.669 -2.115 -1.32 +0.69", "O8 1.932 -1.353 -0.417 -1.36 +0.69", "Hf9 1.132 -0.421 -2.271 +2.35 -0.66", "Hf10 -2.502 -0.008 1.104 +2.40 -0.45", "Hf11 0.524 -2.708 0.633 +2.55 +0.03", "Hf12 0.525 2.773 0.604 +2.54 -0.10", "Hf13 2.755 0.043 1.024 +2.56 +0.00", "O14 1.620 -1.562 2.252 -1.36 +0.10", "Hf15 -1.953 2.186 -1.510 +2.64 +0.31", "Hf16 0.063 -0.437 3.276 +2.64 +0.20"]}, "references": {"Ta_Hf(+1)": "One Ta lies on a 7-fold site of Hf, with 7 O at 1.94 to 2.21 Å."}, "primitive_cell_Å": ["5.1136 0.0000 -0.0068", "0.0000 5.1816 0.0000", "-0.8647 0.0000 5.2237"], "supercell_matrix": [[-1, 2, -1], [1, 2, 1], [2, -1, -1]], "nearest_image_Å": 12.4}, "run_times": ["r²SCAN relaxation in VASP, with core levels and a triplet's single point, 2 runs (144 to 145 atoms): 895 to 1,042 s each on 16 vCPUs (AMD EPYC).", "r²SCAN relaxation of the perfect cell in VASP, with core levels and Bader charges (144 atoms): 341 s on 16 vCPUs (AMD EPYC).", "r²SCAN single point in VASP, and its Bader charges in critic2, 3 runs (144 to 145 atoms): 268 to 361 s each on 16 vCPUs (AMD EPYC, Intel Xeon).", "r²SCAN single points without a core hole and with each, in VASP, from a semilocal warm-up, 4 runs (144 to 145 atoms): 580 to 1,945 s each on 16 vCPUs (AMD EPYC, Intel Xeon).", "HSE06 single point without a core hole, in VASP, from a semilocal warm-up, 3 runs (144 to 145 atoms): 1,096 to 1,951 s each on 16 vCPUs (AMD EPYC, Intel Xeon).", "HSE06 single point with a core hole, in VASP, from a semilocal warm-up, 7 runs (144 to 145 atoms): 1,254 to 2,025 s each on 16 vCPUs (AMD EPYC, Intel Xeon).", "PBEsol single points without a core hole and with each, in VASP, from a semilocal warm-up, 4 runs (144 to 145 atoms): 313 to 648 s each on 16 vCPUs (AMD EPYC).", "PBEsol single point without a core hole, in VASP, from a semilocal warm-up (144 atoms): 222 s on 16 vCPUs (AMD EPYC)."]}